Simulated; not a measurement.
{"subject": "Segregation of F as an interstitial to the Σ7 (321)[-111] symmetric tilt boundary of RuAl (CsCl type)", "series": ["Guests as interstitials at the Σ7 (321)[-111] symmetric tilt boundary of RuAl (CsCl type), in which the guest changes", "F as an interstitial at the grain boundaries of RuAl (CsCl type), in which the boundary changes"], "method": "Plane-wave PAW r²SCAN, at a cutoff of 570 eV, with no spin–orbit coupling, zero-point energy or entropy. The periodic cell has 180 sites and one guest for every 1.00 nm² of the boundary, 9.4 Å from its images. Its size is fixed, and its second boundary, whose atoms are held, is 12.2 Å away. The learned potential PET-MAD proposed forms at the boundary from 66 starts. r²SCAN relaxed 6 of those forms, mostly the likeliest to be lowest. The perfect crystal, in a cell of 128 sites, was searched likewise. Throughout, the perfect crystal included, the guest is an added atom. It may prefer another sort of site, which isn't compared here. A guest beside a vacancy wasn't tried, and a large one may lie lower there. Relaxations ran to 0.015 eV/Å, looser than the program's default, on 4 k-points with a Gaussian smearing of 0.25 eV. Each energy is a single point on 23 k-points, at a smearing of 0.15 eV, with a search for lower electronic states, extrapolated to no smearing. In those the program solves a few k-points and interpolates to the rest, which isn't its default, and the search's trials take a coarser mesh. The other cells' meshes are about as dense. The other methods are such single points on r²SCAN's lowest structures, scaled to their own volume of RuAl: PBEsol (510 eV, lengths × 0.9975) and RPBE (510 eV, lengths × 1.0131). Neighbours are an element's atoms up to 1.25 times as far as its nearest. A segregation energy is a form's energy less that of the guest's lowest form in the perfect crystal, so a negative one means that the boundary binds it. Whether the guest would dissolve or precipitate isn't tested.", "known_errors": "In our tests on 6 cases in conducting compounds, twice the area moved the lowest segregation energy by 0.03 eV on average (3% of the mean size, and at most 0.05 eV), and the change in the work of separation by 0.02 eV on average (2% of the mean size, and at most 0.03 eV). Harder searches on other potentials found a form over 0.05 eV lower, in the bulk or at the boundary, in 1 of 20 random cases, and on the faces in 1 of 20. The wider cells were of NiAl, RuAl and TiN, the searches were in those, ZrN and TaN, and neither had a silicide or an antisite. An added guest in a conducting compound has many forms. ", "lab_check": "Too few measurements could be compared to pass or fail our segregation energies in conducting compounds. Against the only one, a loosely measured free energy in NiAl, r²SCAN bound the guest too strongly, by 438% of the measured size.", "clean_boundary": {"method": "r²SCAN", "crystal": "CsCl type", "sigma": 7, "disorientation_deg": 38.21, "energy_J_m2": 1.542, "excess_volume_A": 0.24, "work_of_separation_J_m2": 3.82, "roomiest_hole_radius_A": 1.94, "roomiest_hole_radius_in_the_bulk_A": 1.67, "repeat_in_coincidence_cells": 1, "found_by": "A search of 764 trials on interatomic potentials, ranked by the learned PET-MAD, varied the grains' slide, the boundary's number of atoms and its repeat, at the crystal's composition. r²SCAN relaxed the lowest candidates, and this is the lowest of those that ended soundly, or the simplest that ties with it."}, "in_the_perfect_crystal": [{"form": "interstitial", "r²SCAN": {"nearest_site_of_the_clean_cell_A": 1.64, "guest_to_neighbours_A": {"Al": [1.89, 1.89], "Ru": [2.11, 2.12]}, "guest_Voronoi_volume_A3": 10.1, "largest_move_of_the_host_A": 0.47, "guest_Bader_charge_e": -0.96}}], "at_the_boundary": [{"form": "interstitial, 0.9 Å from the plane", "such_places_per_nm2": 3.0, "r²SCAN": {"nearest_site_of_the_clean_cell_A": 1.45, "guest_to_neighbours_A": {"Al": [1.91, 1.96], "Ru": [2.19, 2.29, 2.66]}, "guest_Voronoi_volume_A3": 11.7, "largest_move_of_the_host_A": 0.73, "guest_Bader_charge_e": -0.95, "segregation_energy_eV": -2.19}}, {"form": "interstitial, 0.8 Å from the plane", "such_places_per_nm2": 3.0, "r²SCAN": {"nearest_site_of_the_clean_cell_A": 1.64, "guest_to_neighbours_A": {"Al": [1.89, 1.95], "Ru": [2.2, 2.28, 2.56]}, "guest_Voronoi_volume_A3": 11.7, "largest_move_of_the_host_A": 0.42, "guest_Bader_charge_e": -0.95, "segregation_energy_eV": -2.19}}, {"form": "interstitial, 1.3 Å from the plane", "such_places_per_nm2": 3.0, "r²SCAN": {"nearest_site_of_the_clean_cell_A": 1.74, "guest_to_neighbours_A": {"Al": [1.88, 2.18, 2.34], "Ru": [2.18, 2.25]}, "guest_Voronoi_volume_A3": 11.3, "largest_move_of_the_host_A": 0.41, "guest_Bader_charge_e": -0.95, "segregation_energy_eV": -2.04}}, {"form": "interstitial, 1.6 Å from the plane", "such_places_per_nm2": 3.0, "r²SCAN": {"nearest_site_of_the_clean_cell_A": 1.62, "guest_to_neighbours_A": {"Al": [1.89, 2.02, 2.35], "Ru": [2.18, 2.32]}, "guest_Voronoi_volume_A3": 11.3, "largest_move_of_the_host_A": 0.6, "guest_Bader_charge_e": -0.96, "segregation_energy_eV": -1.77}}, {"form": "interstitial, 1.7 Å from the plane", "such_places_per_nm2": 3.0, "r²SCAN": {"nearest_site_of_the_clean_cell_A": 1.58, "guest_to_neighbours_A": {"Al": [1.93, 1.99], "Ru": [2.21, 2.27]}, "guest_Voronoi_volume_A3": 11.5, "largest_move_of_the_host_A": 0.65, "guest_Bader_charge_e": -0.96, "segregation_energy_eV": -1.68}}], "lowest_form": {"segregation_energy_eV": {"r²SCAN": -2.19, "PBEsol": -2.21, "RPBE": -2.1}, "agreement": "The methods agree on the sign. In r²SCAN, PBEsol and RPBE the boundary binds the guest. They span 0.11 eV, or 5% of the largest."}, "cohesion": {"method": "The cell is parted at the weakest cut that was found for the clean boundary (others may be as weak) by 13 Å of vacuum, with a dipole correction, and relaxed. The change in the work of separation is the guest's energy on the faces less that in its lowest form at the boundary (Rice and Wang's measure), so a positive one strengthens it and a negative one embrittles it. This is ideal brittle parting, with no plasticity, and it matters only as far as the guest gathers there. r²SCAN relaxed 3 of the potential's forms on the faces.", "lab_check": "Too few measurements could be compared to pass or fail our changes to cohesion in conducting compounds. r²SCAN had the right sign for 0 of 2 guests that mechanical tests find to strengthen NiAl's boundaries, or for 2 of 2 with the guest left where the cut finds it. No other compound was checked.", "doubts": ["Some of these results are doubtful; see the notes after them."], "with_the_guest_in_its_lowest_form_on_or_just_under_either_face": {"form": "added, 1.4 Å beyond the outermost plane of a face that ends in Al and Ru", "r²SCAN": {"guest_to_neighbours_A": {"Al": [1.74], "Ru": [2.27]}, "largest_move_of_the_host_A": 0.14, "guest_Bader_charge_e": -0.87, "change_in_work_function_eV": 0.22, "segregation_energy_eV": -5.19}, "change_in_work_of_separation_eV_per_guest": {"r²SCAN": -3.0, "PBEsol": -2.97, "RPBE": -3.04}, "at_this_coverage": {"r²SCAN": {"J_m2": -0.48, "percent_of_the_clean_work": -12.6}}, "agreement": "The methods agree on the sign. In r²SCAN, PBEsol and RPBE it lowers the work of separation of the boundary. They span 0.07 eV, or 2% of the largest."}, "with_the_guest_left_where_that_cut_finds_it": {"form": "added, 0.9 Å beyond the outermost plane of a face that ends in Al and Ru", "r²SCAN": {"guest_to_neighbours_A": {"Al": [1.76], "Ru": [2.37, 2.65]}, "largest_move_of_the_host_A": 0.21, "guest_Bader_charge_e": -0.87, "change_in_work_function_eV": 0.12, "segregation_energy_eV": -4.6}, "change_in_work_of_separation_eV_per_guest": {"r²SCAN": -2.41, "PBEsol": -2.39, "RPBE": -2.45}, "at_this_coverage": {"r²SCAN": {"J_m2": -0.39, "percent_of_the_clean_work": -10.1}}, "agreement": "The methods agree on the sign. In r²SCAN, PBEsol and RPBE it lowers the work of this parting, which isn't the easiest. They span 0.06 eV, or 2% of the largest."}, "notes_on_the_results": {"doubts": ["In r²SCAN, on the faces, the cell without the guest is magnetic, which may be an artefact."]}}, "structure": {"about": "The lowest form at the boundary, relaxed in r²SCAN, in Å, from the guest outwards. The boundary is normal to z.", "cell": [[8.611, -6.444, 0.0], [6.889, 6.444, 0.0], [0.0, 0.0, 24.395]], "atoms": "F 0.00 0.00 0.00; Al -0.48 -1.71 -0.69; Al 1.25 0.74 1.32; Ru -1.60 0.75 1.30; Ru 0.52 0.22 -2.22; Ru 2.14 -1.50 -0.49; Al -0.55 -1.52 2.33; Al -0.61 2.54 -1.44; Al -2.16 0.22 -2.15; Ru 0.30 3.05 0.84; Ru 2.07 -1.51 2.16; Ru -3.00 -1.43 -0.41; Ru 1.96 2.45 -1.32; Al 3.08 0.25 -2.02; Al 1.18 -3.41 0.84; Ru 0.33 0.32 3.73; Ru -1.44 -3.39 0.88; Al 1.21 -2.17 -2.89; Ru -1.37 -2.09 -2.92; Ru 3.73 0.61 0.79; Al -2.26 3.08 0.86; Al -0.70 2.59 3.08; Ru -3.14 -1.47 2.21; Al -4.06 0.64 0.81; Ru -3.16 2.44 -1.29; Ru 0.28 -4.03 -1.31; Al 2.91 3.05 0.85; Al -2.24 0.32 3.78; Ru 1.94 2.60 3.04; Al 1.20 2.09 -3.77; Ru -1.39 2.04 -3.74; Al -0.50 -0.25 -4.49; Al 2.93 0.32 3.73; Al -2.34 -3.93 -1.37; Ru 2.09 -0.26 -4.43; Ru 0.20 -3.90 3.02; Al 4.70 -1.56 -0.57; Al 2.83 -3.94 -1.37; Al 1.13 -2.01 4.57; Ru 3.74 -3.39 0.87; Ru -3.28 2.56 3.01; Ru -1.31 4.95 -0.47; Ru -4.73 0.25 -2.00; Ru 3.80 -2.10 -2.88; Ru -1.45 -2.00 4.60; Ru 0.36 4.37 -2.89; Al -3.96 -2.10 -2.85; Al 4.62 -1.45 2.24; Ru -3.09 -0.26 -4.46; Al -2.41 -3.85 3.11; Ru -1.40 5.02 2.15; Al -2.24 4.33 -2.88; Al 2.74 -3.88 3.09; Ru 3.78 2.04 -3.71; Al -0.53 -4.40 -3.74; Al -3.97 2.04 -3.73; Al -5.63 -1.52 -0.56; Ru 0.35 -2.57 -5.28; Al 1.10 2.15 5.42; Ru 5.61 0.24 -2.00; Ru -1.47 2.15 5.41; Ru -4.82 0.32 3.67; Ru 2.06 -4.42 -3.71; Al -0.56 -0.14 6.14; Ru 3.72 -1.99 4.57; Al -2.24 -2.57 -5.29; Al -5.73 -1.48 2.23; Ru 0.32 1.58 -6.13; Ru 0.27 4.45 4.56; Al 6.32 0.65 0.75; Al -4.04 -2.00 4.61; Al 4.69 -0.25 -4.42; Ru 2.01 -0.15 6.13; Al 2.93 -2.57 -5.28; Al -0.51 3.89 -5.28; Ru 5.53 0.34 3.67; Ru -6.61 0.62 0.82; Al -2.28 1.57 -6.13; Al -2.32 4.44 4.56; Ru 2.08 3.90 -5.28; Ru 3.69 2.13 5.41; Ru -3.16 -0.14 6.14; Al 2.88 1.57 -6.12; Al 1.25 -0.72 -6.80; Al -0.62 -4.30 5.43; Ru -1.35 -0.71 -6.84; Al -4.06 2.15 5.42; Al -5.65 -0.24 -4.43; Ru 1.98 -4.31 5.40; Ru -3.10 3.88 -5.27; Ru 0.27 -2.44 6.96; Al -7.29 0.23 -2.05; Al 4.61 -0.14 6.11; Al -2.32 -2.45 6.97; Ru 3.82 -0.71 -6.82; Al -3.93 -0.72 -6.82; Al 2.86 -2.44 6.96; Al 1.16 -4.88 -6.12; Ru -4.85 1.58 -6.11; Ru 0.25 1.70 7.79; Al -0.59 4.01 6.95; Al -0.53 -3.04 -7.65; Ru 1.99 4.00 6.96; Al -7.38 0.32 3.73; Al -2.35 1.70 7.79; Ru 5.48 1.57 -6.11; Al -5.73 -0.14 6.11; Al 2.82 1.69 7.79; Al 1.20 3.42 -7.65; Ru 2.05 -3.04 -7.66; Ru -1.40 3.41 -7.66; Ru 7.25 -0.26 -4.43; Al 1.15 -0.59 8.51; Al -0.63 1.10 -8.53; Ru -3.18 4.00 6.95; Ru -1.44 -0.58 8.52; Ru -3.12 -3.04 -7.67; Ru 1.96 1.06 -8.57; Al 1.09 -4.75 7.79; Ru -3.21 1.07 -8.58; Al -3.97 3.41 -7.65; Ru 0.46 -1.19 -9.21; Ru 3.73 -0.58 8.51; Ru -4.92 1.70 7.79; Al 6.41 -0.72 -6.79; Al -2.10 -1.19 -9.11; Al -4.02 -0.59 8.51; Ru 7.17 -0.15 6.12; Ru -6.52 -0.70 -6.82; Ru 5.41 1.69 7.79; Al 3.07 -1.19 -9.10; Al 4.54 1.10 -8.52; Al -0.59 -2.88 9.33; Ru 1.98 -2.90 9.33; Al 1.13 3.57 9.34; Ru -1.46 3.55 9.33; Ru 0.23 -5.38 -8.57; Ru -3.19 -2.90 9.34; Al -0.68 1.23 10.19; Al -5.79 1.10 -8.52; Ru -4.72 -1.18 -9.21; Ru 1.92 1.24 10.21; Ru 0.28 2.89 -10.07; Al -0.37 5.26 -9.10; Al 6.32 -0.59 8.50; Al -2.27 2.85 -9.98; Al 1.18 -3.60 -9.98; Ru -1.44 -3.56 -10.07; Al 2.90 2.85 -9.98; Al 4.57 -2.88 9.33; Ru -3.25 1.24 10.21; Ru -6.60 -0.58 8.51; Ru 5.62 -1.18 -9.21; Ru 0.33 -1.01 10.91; Al -2.24 -1.02 10.83; Al 4.48 1.22 10.19; Al 2.93 -1.02 10.83; Ru 3.73 -3.56 -10.07; Ru 0.19 -5.21 10.21; Al -0.66 -1.55 -11.34; Ru 1.96 -1.51 -11.29; Ru -1.44 0.85 -11.46; Al 1.14 0.89 -11.59; Al -5.85 1.23 10.19; Ru -3.21 -1.51 -11.29; Ru -4.84 -1.01 10.91; Ru 3.72 0.85 -11.46; Ru 0.19 3.03 11.71; Al -0.51 5.42 10.83; Al 1.07 -3.40 11.64; Ru 5.50 -1.01 10.91; Al -2.37 3.04 11.64; Ru -1.54 -3.42 11.71; Al -4.03 0.89 -11.59; Al 4.51 -1.55 -11.34; Al 2.80 3.04 11.64; Al 1.06 4.89 -11.34; Ru -1.49 4.94 -11.29; Ru 3.63 -3.42 11.71; Al 6.30 0.89 -11.59; Ru -6.61 0.85 -11.46"}, "run_times": ["relaxations with the learned potential PET-MAD, which propose the guest's sites, 4 runs (128 to 180 atoms): 161 to 441 s each on 16 vCPUs (AMD EPYC, Intel Xeon).", "r²SCAN relaxation, 9 runs (128 to 129 atoms): 159 to 689 s each on 8 vCPUs (AMD EPYC).", "r²SCAN single point, with a search for lower electronic states, in the DFT code, 10 runs (128 to 181 atoms): 35 to 73 s each on one H100.", "r²SCAN single point, with a search for lower electronic states, in the DFT code (129 atoms): 74 s on one H200.", "PBEsol stresses of the perfect crystal, for its lattice, in the DFT code (2 atoms): 5 s on 16 vCPUs (AMD EPYC).", "PBEsol single point, with a search for lower electronic states, in the DFT code, 2 runs (128 to 129 atoms): 20 to 36 s each on one H200.", "RPBE stresses of the perfect crystal, for its lattice, in the DFT code (2 atoms): 5 s on 16 vCPUs (AMD EPYC).", "RPBE single point, with a search for lower electronic states, in the DFT code, 7 runs (128 to 181 atoms): 22 to 57 s each on one H100.", "r²SCAN relaxation, 10 runs (180 to 181 atoms): 255 to 923 s each on 16 vCPUs (AMD EPYC, AMD EPYC 9755, Intel Xeon).", "r²SCAN single point, with a search for lower electronic states, in the DFT code (180 atoms): 1,176 s on 16 vCPUs (AMD EPYC).", "PBEsol single point, with a search for lower electronic states, in the DFT code, 5 runs (180 to 181 atoms): 26 to 46 s each on one H100.", "r²SCAN relaxation, 5 runs (180 to 181 atoms): 33 to 38 s each on one H100."]}